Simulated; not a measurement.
{"formula": "Ba3Mo2O9", "space_group": "R-3c", "property": "lattice thermal conductivity", "of": {"temperature_K": 300}, "method": {"name": "the phonons' Boltzmann equation with three-phonon, four-phonon and isotope scattering, and wave-like tunnelling between branches, on forces from r²SCAN", "program": "The DFT code, phono3py 4.13 and FourPhonon 1.3, with our own scripts for the force constants", "known_error": "In our test of r²SCAN near 300 K on 7 crystals with such strongly damped phonons, it was typically a factor of 1.4 from the measured value, and mostly too low."}, "notes": ["The crystal is taken as perfectly ordered, and any mixing of its elements on one kind of site, as in a solid solution, would usually lower the conductivity, and greatly if their masses differ widely.", "The conductivity is a mean over directions, for the perfect lattice as it is at 0 K, whether or not that survives to this temperature.", "The force constants were fitted to the forces in 50 randomly displaced supercells, with Born charges found by perturbation theory with r²SCAN.", "The strongest bonds set the cubic forces' share, which says little of a loosely held atom.", "The carriers' medians are weighted by the heat that each mode carries, and that of the free path needn't be the product of the other two. These medians follow whichever modes still carry the heat, so more scattering can raise them.", "Branches are counted from the lowest at each wavevector.", "The phonons' mesh has 225 wavevectors, and a listed mode's share of the heat is that of all its equivalent wavevectors together. The modes nearest Γ also stand for the longer waves that the mesh misses, so their shares, and those of the lowest frequencies, depend on the mesh. The four-phonon rates are sampled at random, so the lifetime and share of a mode that is scattered mostly that way can be far off.", "Tunnelling between branches is in the conductivity, and is left out of the shares of the heat and of the medians.", "The grains' walls are taken to scatter every phonon. The values by axis within one grain have the bulk crystal's tunnelling.", "An element's sites are numbered in the order in which the structure lists them.", "Wavevectors q are in the reciprocal axes of the conventional cell.", "The remaining notes are on the crystal's structure and ground state.", "In a wide-gap oxide of Ti, V, Nb, Ta, Mo or W, the gap in r²SCAN is typically 0 to 15% below the measured edge of absorption, by our tests."], "caution": "Some of these results are doubtful; see the notes after them.", "values": {"conductivity_W_per_m_K": 1.2, "conductivity_by_axis_W_per_m_K": {"a": 1.1, "b": 1.1, "c": 1.4}, "isotopically_pure_conductivity_W_per_m_K": 1.2, "conductivity_in_100_nm_grains_W_per_m_K": 1.1, "conductivity_by_axis_within_one_100_nm_grain_W_per_m_K": {"a": 1.0, "b": 1.0, "c": 1.3}, "frequency_below_which_heat_is_carried_in_100_nm_grains_cm-1": {"50%": 43, "90%": 242}, "percent_of_heat_by_the_lowest_three_branches_in_100_nm_grains": 56, "lattice_thermal_diffusivity_mm2_per_s": 0.54, "isochoric_heat_capacity_MJ_per_m3_K": 2.23, "heat_carriers": {"median_free_path_nm": 6.1, "median_speed_km_per_s": 2.3, "median_lifetime_ps": 2.8, "percent_of_heat_capacity_that_carries_half_the_heat": 1.1}, "frequency_below_which_heat_is_carried_cm-1": {"50%": 41, "90%": 193}, "percent_of_heat_by_frequency_cm-1": {"0 to 50": 60, "50 to 100": 13, "100 to 150": 10, "150 to 200": 7, "200 to 250": 2, "250 to 300": 1, "300 to 350": 2, "over 350": 5}, "percent_of_heat_by_branch": {"1": 19, "2": 26, "3": 16, "4": 0, "5": 1, "6": 1, "7 to 84": 37}, "modes_that_carry_the_most_heat": [{"branch": 2, "at": "q = (1/5, 0, 0)", "equivalent_wavevectors": 6, "frequency_cm-1": 21, "speed_km_per_s": 2.7, "lifetime_ps": 19, "percent_of_heat": 8.9}, {"branch": 3, "at": "q = (1/5, 0, 0)", "equivalent_wavevectors": 6, "frequency_cm-1": 38, "speed_km_per_s": 4.8, "lifetime_ps": 5.2, "percent_of_heat": 7.5}, {"branch": 2, "at": "q = (1/5, 0, 1/3)", "equivalent_wavevectors": 6, "frequency_cm-1": 31, "speed_km_per_s": 2.5, "lifetime_ps": 8.5, "percent_of_heat": 3.1}, {"branch": 1, "at": "q = (1/5, 0, 1/3)", "equivalent_wavevectors": 6, "frequency_cm-1": 24, "speed_km_per_s": 2.4, "lifetime_ps": 9.0, "percent_of_heat": 3.0}, {"branch": 2, "at": "q = (0, 1/5, 1/3)", "equivalent_wavevectors": 6, "frequency_cm-1": 31, "speed_km_per_s": 2.4, "lifetime_ps": 7.8, "percent_of_heat": 2.7}, {"branch": 3, "at": "q = (0, 1/5, 1/3)", "equivalent_wavevectors": 6, "frequency_cm-1": 43, "speed_km_per_s": 3.4, "lifetime_ps": 4.1, "percent_of_heat": 2.7}, {"branch": 3, "at": "q = (0, 0, 1/3)", "equivalent_wavevectors": 2, "frequency_cm-1": 36, "speed_km_per_s": 4.0, "lifetime_ps": 6.1, "percent_of_heat": 2.4}, {"branch": 2, "at": "q = (1/5, 1/5, 1/3)", "equivalent_wavevectors": 12, "frequency_cm-1": 36, "speed_km_per_s": 2.3, "lifetime_ps": 4.4, "percent_of_heat": 2.1}], "heat_capacity_weighted_anharmonic_linewidth_percent_of_frequency": 6.6, "cubic_forces_at_classical_thermal_displacements_percent_of_harmonic": 16, "four_phonon_percent_of_heat_carrying_phonons_scattering": 24, "tunnelling_percent_of_conductivity": 38}, "structure": {"cell": {"a": 10.131, "c": 13.934}, "sites": [["Ba", "18e", 0.327, 0, 0.25], ["Mo", "12c", 0, 0, 0.1441], ["O", "18e", 0.8537, 0, 0.25], ["O", "36f", 0.0004, 0.161, 0.4102]], "relaxed_in": "r²SCAN", "starting_structure": "a calculated one from the Alexandria database"}, "ground_state": {"method": "r²SCAN", "program": "dft", "energy_above_hull_meV_per_atom": 8, "magnetic_order": "none"}, "notes_on_the_results": {"notes": ["The conductivity would be 25% higher without four-phonon scattering, and unchanged in the relaxation-time approximation.", "Our own correction for the longest sound waves, which phono3py's mesh samples poorly, gives 9% of the conductivity.", "Tunnelling isn't calculated again for the mean values without four-phonon scattering, with one isotope of each element and in grains, but is held at 0.46 W/(m K).", "By the fitted force constants, the lowest optical mode at Γ is 59 cm⁻¹, moving the atoms mostly perpendicular to c, with 59% of its kinetic energy on Ba, 27% on Mo and 14% on O (10% on O2); and the lowest mode of the waves that double the cell, at q = (0, 1/2, 1), is 30 cm⁻¹, moving the atoms mostly along c, with 38% of its kinetic energy on Mo, 37% on Ba and 25% on O (16% on O2). Under 40 cm⁻¹ the fit can be off by tens of cm⁻¹, and can hide a weak instability.", "At 300 K its phonons are strongly damped. Heat then also shifts their frequencies, which is left out, and can change the value by a third or more.", "A separate calculation of its harmonic spectrum, by frozen waves, found no imaginary mode at its own wavevectors."]}, "run_times": {"this_property": ["Drawing of randomly displaced supercells: 3 s on 4 vCPUs (AMD EPYC).", "r²SCAN single point, 54 runs: from 11 s (84 atoms, 4 k-points) to 33 s (140 atoms, 4 k-points) on 16 vCPUs (AMD EPYC), summing to 19 min.", "r²SCAN DFPT permittivity and Born charges with their ground state (28 atoms, 3×3×3 k-mesh, further k-points of its own for the field's response): 20 s on 16 vCPUs (AMD EPYC).", "phono3py and FourPhonon, phonon Boltzmann transport with three-phonon scattering and randomly sampled four-phonon processes, after a fit of force constants to given forces (28 atoms, 225 three-phonon q-points): 4.5 min on 16 vCPUs (AMD EPYC).", "Together these used 6.4 vCPU-hours."]}}